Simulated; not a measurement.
{"formula": "Y12Si5S28", "space_group": "P1", "property": "refractive index and optical absorption", "method": {"name": "r²SCAN by independent particles, moved to HSE06's gap, without excitons, local fields, phonons or spin–orbit coupling", "program": "dft", "known_error": "In our tests on 54 crystals with direct gaps over 1.2 eV, it missed the refractive index measured below the gap by 3% on average, while Abbe numbers were about a quarter too high, and absorption near the edge was often only half the measured."}, "notes": ["The onsets share the error of HSE06's gap. In our tests on 150 semiconductors to which it gave 1 to 4 eV, HSE06 missed the measured gap by 0.3 eV on average, and was up to about 1 eV too narrow in ionic ones.", "Coordinates of k are in the reciprocal axes of the conventional cell.", "The remaining notes are on the crystal's structure and ground state.", "The gap in r²SCAN is typically 20 to 30% too narrow, by our tests."], "structure": {"cell": {"a": 9.775, "b": 11.329, "c": 11.342, "alpha": 61.04, "beta": 64.49, "gamma": 64.45}, "sites": [["Y", "1a", 0, 0, 0], ["Y", "1a", 0.0014, 0.5176, 0.4631], ["Y", "1a", 0.0893, 0.2352, 0.1769], ["Y", "1a", 0.1002, 0.6959, 0.7004], ["Y", "1a", 0.213, 0.5754, 0.0617], ["Y", "1a", 0.2358, 0.0849, 0.5371], ["Y", "1a", 0.5041, 0.9524, 0.95], ["Y", "1a", 0.5174, 0.4734, 0.4186], ["Y", "1a", 0.6457, 0.3409, 0.7893], ["Y", "1a", 0.6485, 0.8095, 0.3023], ["Y", "1a", 0.7284, 0.0433, 0.4975], ["Y", "1a", 0.7391, 0.5311, 0.0153], ["Si", "1a", 0.2044, 0.3474, 0.738], ["Si", "1a", 0.2019, 0.857, 0.2494], ["Si", "1a", 0.5365, 0.2731, 0.1543], ["Si", "1a", 0.5348, 0.7752, 0.6592], ["Si", "1a", 0.8706, 0.9897, 0.7744], ["S", "1a", 0.0057, 0.9857, 0.5528], ["S", "1a", 0.0341, 0.5033, 0.9946], ["S", "1a", 0.1047, 0.8358, 0.8418], ["S", "1a", 0.1243, 0.3298, 0.3345], ["S", "1a", 0.2004, 0.6727, 0.4296], ["S", "1a", 0.2042, 0.1674, 0.9237], ["S", "1a", 0.2822, 0.8141, 0.0621], ["S", "1a", 0.2926, 0.3109, 0.5481], ["S", "1a", 0.3382, 0.9785, 0.2205], ["S", "1a", 0.3565, 0.4587, 0.7026], ["S", "1a", 0.3899, 0.8031, 0.5455], ["S", "1a", 0.3973, 0.3048, 0.0343], ["S", "1a", 0.4486, 0.4606, 0.1963], ["S", "1a", 0.4476, 0.9648, 0.6981], ["S", "1a", 0.5296, 0.5975, 0.8468], ["S", "1a", 0.5425, 0.0845, 0.3325], ["S", "1a", 0.6064, 0.6831, 0.1798], ["S", "1a", 0.6449, 0.146, 0.7083], ["S", "1a", 0.7105, 0.5078, 0.5121], ["S", "1a", 0.7209, -0.002, 1.0024], ["S", "1a", 0.7634, 0.7781, 0.5156], ["S", "1a", 0.7659, 0.2756, 0.0097], ["S", "1a", 0.7716, 0.3006, 0.306], ["S", "1a", 0.7803, 0.805, 0.8102], ["S", "1a", 0.9603, 0.1693, 0.7311], ["S", "1a", 0.9638, 0.716, 0.214], ["S", "1a", 0.9738, 0.49, 0.7338], ["S", "1a", 0.9758, 0.0072, 0.2493]], "relaxed_in": "r²SCAN", "starting_structure": "a calculated one from the Materials Project"}, "values": {"refractive_index_at_long_wavelengths": 2.52, "electronic_permittivity": 6.34, "refractive_index_at_589_nm": 2.66, "refractive_index_at_589_nm_by_polarisation": {"at 27° from c": 2.65, "nearly perpendicular to the bc plane": 2.65, "at 56° from b": 2.66}, "birefringence_at_long_wavelengths": 0.012, "birefringence_at_589_nm": 0.013, "abbe_number": null, "onset_of_direct_absorption_at_1_per_μm_eV": 2.94, "onset_above_band_gap_eV": 0.27, "onset_of_direct_absorption_at_10_per_μm_eV": 3.72, "direct_absorption_at_589_nm_per_μm": 0, "efficiency_of_an_ideal_solar_cell_0.5_μm_thick_by_direct_absorption_percent": 4.9}, "ground_state": {"method": "r²SCAN", "program": "dft", "energy_above_hull_meV_per_atom": 14, "magnetic_order": "none"}, "notes_on_the_results": {"notes": ["Every transition is moved up by 0.57 eV, which makes the least direct gap 2.69 eV, as in HSE06. That is also its band gap, to within 0.02 eV. The calculated cell is nearly 2 copies of a smaller one, whose bands it folds together, so the least direct gap here may be an indirect gap of that smaller cell.", "The transition across r²SCAN's least direct gap, at the zone-boundary point k = (0, 0.5, 0.5) in this cell's folded zone, is weak: its Kane energy 2|p|²/m is 0.01 eV, as a mean over polarisations. The first transition at that point whose mean Kane energy is 1 eV or more lies 1.78 eV higher.", "Some polarisation reaches 1 per μm at 2.88 eV, and at 3.09 eV all of them do, a spread of 0.21 eV. The first polarisation lies at 30° from b and the last at 28° from a, 88° apart. In between, the strongest absorption falls back to 1.3 per μm, at 3.02 eV.", "Up to 10 eV, the mean ε₂, smoothed by 0.1 eV, has a peak of 11 at 6.1 eV.", "The mean index rises by 0.1196 from 656 to 486 nm, for an Abbe number of 13.9, which doesn't count, since the crystal absorbs at or near those wavelengths.", "Sunlight (AM1.5G) offers 4.2 mA/cm² above the band gap of 2.68 eV, of which a film 500 nm thick on a mirror, with no reflection at its front, absorbs 2.2. With only the radiative loss of a perfect absorber with that gap, a film's efficiency would be 4.9%."]}, "run_times": {"this_property": ["HSE06 single point with band energies (45 atoms, 8 k-points, bands at 4 k-points): 87 s on 32 vCPUs (Intel Xeon).", "r²SCAN single point with independent-particle optics (45 atoms, 3×3×3 k-mesh, 399 bands, k·p interpolation between the k-points): 2.2 min on 16 vCPUs (AMD EPYC).", "r²SCAN single point with independent-particle optics (45 atoms, 3×3×3 k-mesh, 1 k-point for the optics, 133 empty bands): 64 s on 16 vCPUs (AMD EPYC).", "Together these used 99 vCPU-minutes."]}}